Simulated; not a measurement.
{"material": "amorphous SiO₂/largely crystalline HfO₂ with an oxide layer of 75% B and 25% Hg", "family": "dipole layers between amorphous silica and largely crystalline hafnia", "design": {"dopant": "Hg", "codopant": "B", "share": 75}, "added_cations_1e14_per_cm2": {"B": 5.44, "Hg": 1.81}, "method": "Learned potentials made this structure. NEP89 quenched the two films, and PET-MAD relaxed them, and then, with every mass set to 25 u, melted the middle of the stack at 5000 K, held it at 3200 K for 4.5 ps, cooled it to 1400 K in 9 ps and then to 100 K, and relaxed it. r²SCAN at 500 eV (PAW, Γ point, dipole correction) then relaxed it for up to 12 steps, towards 0.12 eV/Å. Atoms tagged 0 stayed where the potentials put them, and those tagged 2 moved as one body. The undoped stacks' and crystalline oxides' values were calculated beforehand in the DFT code, with the same PAW files. A threshold shift is the vacuum step of a blank, which is the same stack with a layer of HfO₂, less this stack's.", "check_against_measurements": "This method missed its check: for six elements, differences between mean shifts were 0.32 V off, where 0.25 was allowed and predicting no change gives 0.44. That supports a large change's direction, and not its size. The other quantities are unchecked. No measured shift was compared for B. No measured shift was compared for Hg.", "limits": "There is no silicon channel, gate metal or fixed charge, and the layer was put at the interface by hand. The potentials have no explicit long-range electrostatics. PET-MAD's energies favour large dipoles more than r²SCAN's do, so it probably exaggerates differences between layers. The slab's free faces can set its gap. The melt's height is fixed by an assumed volume for each oxide, which the added thickness mostly repeats.", "note": "This is one small glass. Its step scatters from glass to glass by 0.6 to 1.2 V, depending on the layer, so only the mean of many is a prediction. A state's shares are as the DFT code divides it among the atoms, and another division would give other shares.", "zero_of_the_shifts": "The blank only adds HfO₂ to HfO₂, which should shift nothing, yet its vacuum step lies 0.26 ± 0.05 V from that of the stack with no layer, for an unknown cause. So the zero of these shifts is unsure by about that much, and those from the blank were mostly more negative than the measured ones.", "threshold_shift_of_all_cells_V": {"mean": -0.563, "standard_error": 0.1, "cells": 96, "mean_from_the_stack_with_no_layer": -0.303}, "r2SCAN": {"vacuum_step_hafnia_less_silica_eV": -0.953, "slab_gap_eV": 2.35, "highest_filled_state_shares": {"Si": 0.0, "O": 0.94, "Hf": 0.04, "B": 0.02, "Hg": 0.0}, "lowest_empty_state_shares": {"Si": 0.05, "O": 0.49, "Hf": 0.0, "B": 0.01, "Hg": 0.46}, "threshold_shift_V": -0.573, "largest_force_left_eV_per_angstrom": 0.087, "dopants": {"B": {"effective_coordination_number": 3.08, "oxygen_bond_angstrom": 1.386, "share_of_its_oxygens_on_Si": 0.25, "share_of_its_oxygens_on_Hf": 0.62}, "Hg": {"effective_coordination_number": 1.98, "oxygen_bond_angstrom": 2.021, "share_of_its_oxygens_on_Si": 1.0, "share_of_its_oxygens_on_Hf": 0.0}}, "Si_O_Si_bridges": 43, "oxygens_on_one_Si": 10, "O_O_bonds": 0}, "structure_from_the_learned_potentials": {"cell_angstrom": [10.5, 10.5, 29.0], "elements": "Si Si O O Si O Si O Si Si O O O O O O Si O O Si O O Si O O O O O Si O O O O Si O O Si Si O O Si O Si Si O O Si Si O O O O O O Si O O O O O O O Si O O Si O Si Si O O Si O O O Hf Hf O Hf Hf O Hf Hf O O O O O O Hf O O O O O O O O O Hf Hf O O O Hf Hf O O O Hf O O O O Hf O Hf O O Hf Hf O Hf Hf Hf Hf O O O O O Hf O Hf O O O O O Hf O O O Hf O B O B O O Hg B O B Hg O O B O B O O O", "tags": "1010111100011110001000011011000000011001111000111010100111000110000100011122122211121221221112212221211211121222212111221211212111222211212111221111111111111111111", "positions_angstrom": [[9.292, 5.677, 13.605], [3.743, 7.962, 6.285], [4.103, 2.862, 16.21], [6.683, 7.696, 8.18], [10.493, 5.144, 10.989], [1.202, 7.916, 9.592], [7.43, 8.117, 14.038], [2.736, 5.656, 9.354], [7.82, 4.75, 7.338], [2.595, 2.684, 7.615], [5.491, 1.182, 6.452], [2.382, 0.356, 12.56], [1.875, 3.369, 15.621], [2.481, 2.942, 12.066], [6.556, 9.675, 10.142], [7.615, 5.301, 8.857], [2.109, 6.927, 8.595], [10.08, 1.79, 8.451], [6.524, 7.005, 10.574], [6.416, 6.373, 9.065], [4.412, 10.348, 8.414], [3.906, 3.559, 7.934], [4.159, 0.345, 6.877], [1.932, 0.247, 17.417], [4.439, 0.511, 10.838], [9.396, 4.462, 7.175], [5.088, 2.701, 12.57], [7.05, 8.615, 12.543], [6.806, 7.455, 6.568], [1.114, 6.364, 7.463], [6.284, 1.548, 8.948], [2.072, 2.208, 9.051], [2.573, 7.153, 5.433], [4.028, 4.717, 9.055], [5.128, 5.672, 8.402], [0.15, 3.763, 10.164], [10.023, 7.738, 9.626], [6.64, 1.864, 7.382], [7.368, 5.939, 6.313], [4.014, 5.048, 12.873], [1.455, 1.675, 12.364], [1.308, 5.639, 11.76], [10.117, 8.051, 15.059], [9.496, 8.738, 6.64], [3.752, 9.564, 5.985], [1.523, 3.654, 6.941], [3.859, 10.304, 12.212], [0.559, 2.283, 9.664], [4.398, 4.054, 10.476], [0.493, 5.216, 5.245], [9.292, 5.069, 12.113], [6.892, 3.44, 7.105], [6.229, 8.08, 15.08], [9.544, 8.254, 8.202], [1.056, 6.641, 5.871], [9.931, 6.166, 9.868], [8.91, 8.41, 10.652], [0.575, 1.382, 11.004], [3.296, 7.754, 7.85], [2.926, 1.389, 6.724], [8.011, 1.134, 6.985], [10.275, 6.938, 13.835], [3.915, 3.661, 11.991], [10.473, 7.84, 5.688], [5.292, 7.533, 5.953], [9.605, 1.288, 6.957], [10.063, 10.273, 6.575], [5.451, 0.266, 9.601], [0.107, 3.94, 6.237], [7.954, 8.522, 6.098], [10.096, 2.412, 5.849], [7.281, 8.458, 10.935], [2.48, 3.695, 17.864], [1.188, 9.31, 20.16], [1.938, 4.049, 21.938], [8.658, 0.548, 23.32], [1.486, 0.676, 19.261], [4.656, 7.553, 21.744], [3.411, 0.55, 23.329], [6.072, 2.299, 22.219], [4.719, 0.892, 17.432], [2.343, 8.983, 16.677], [10.491, 2.964, 15.277], [9.908, 4.052, 21.734], [10.449, 5.36, 17.588], [9.907, 0.55, 21.737], [4.707, 2.303, 23.696], [3.225, 8.566, 18.608], [4.657, 0.553, 21.742], [0.824, 5.8, 22.219], [7.247, 3.827, 17.542], [9.47, 4.516, 14.664], [6.4, 6.212, 20.028], [9.906, 7.551, 21.734], [1.937, 7.552, 21.939], [10.05, 2.804, 17.27], [9.955, 2.302, 23.694], [7.515, 9.301, 23.743], [7.514, 5.796, 23.748], [8.131, 2.131, 17.419], [6.072, 9.3, 22.221], [1.392, 7.3, 17.4], [3.356, 6.179, 19.655], [2.264, 2.3, 23.755], [4.884, 7.531, 19.268], [8.57, 0.532, 19.934], [7.161, 0.681, 18.484], [2.265, 9.3, 23.754], [10.035, 0.468, 18.741], [3.409, 7.55, 23.331], [7.186, 0.55, 21.928], [4.657, 4.057, 21.744], [1.937, 0.55, 21.941], [6.116, 2.282, 20.2], [0.824, 2.299, 22.223], [0.895, 2.525, 20.052], [8.57, 7.236, 20.053], [8.145, 9.135, 20.137], [9.956, 9.296, 23.694], [8.661, 7.546, 23.32], [6.891, 4.131, 19.435], [7.514, 2.297, 23.742], [3.262, 3.96, 19.651], [5.121, 0.736, 19.372], [0.823, 9.299, 22.222], [1.662, 7.404, 19.417], [7.187, 4.05, 21.929], [9.663, 7.289, 16.393], [5.496, 9.331, 20.038], [6.296, 1.835, 15.984], [7.184, 7.548, 21.936], [3.409, 4.05, 23.33], [9.956, 5.797, 23.691], [8.66, 4.047, 23.318], [8.654, 5.246, 19.655], [0.911, 5.578, 20.138], [4.706, 5.8, 23.706], [4.958, 4.181, 18.907], [2.264, 5.8, 23.75], [10.234, 4.072, 19.08], [4.074, 8.614, 15.822], [5.599, 7.636, 17.384], [4.708, 9.302, 23.7], [6.07, 5.797, 22.227], [8.591, 2.688, 19.478], [5.295, 8.123, 16.148], [6.866, 1.696, 13.652], [7.223, 1.778, 14.942], [8.755, 8.85, 14.556], [0.949, 8.917, 15.203], [2.475, 7.25, 12.058], [5.576, 1.59, 13.178], [10.038, 7.453, 18.784], [2.81, 3.296, 16.593], [5.859, 5.632, 13.296], [4.921, 0.41, 13.32], [8.524, 1.84, 15.367], [10.437, 6.745, 17.452], [7.732, 6.42, 13.802], [4.96, 1.868, 16.55], [3.872, 8.696, 12.188], [3.35, 1.74, 19.667], [0.498, 1.967, 13.605]]}, "structure_after_r2SCAN": {"cell_angstrom": [10.5, 10.5, 29.0], "elements": "Si Si O O Si O Si O Si Si O O O O O O Si O O Si O O Si O O O O O Si O O O O Si O O Si Si O O Si O Si Si O O Si Si O O O O O O Si O O O O O O O Si O O Si O Si Si O O Si O O O Hf Hf O Hf Hf O Hf Hf O O O O O O Hf O O O O O O O O O Hf Hf O O O Hf Hf O O O Hf O O O O Hf O Hf O O Hf Hf O Hf Hf Hf Hf O O O O O Hf O Hf O O O O O Hf O O O Hf O B O B O O Hg B O B Hg O O B O B O O O", "tags": "1010111100011110001000011011000000011001111000111010100111000110000100011122122211121221221112212221211211121222212111221211212111222211212111221111111111111111111", "positions_angstrom": [[9.373, 5.632, 13.529], [3.743, 7.962, 6.285], [4.241, 2.714, 16.054], [6.683, 7.696, 8.18], [10.54, 5.117, 10.946], [1.216, 7.924, 9.585], [7.559, 8.095, 13.98], [2.734, 5.65, 9.34], [7.82, 4.75, 7.338], [2.595, 2.684, 7.615], [5.491, 1.182, 6.452], [2.426, 0.277, 12.524], [2.033, 3.345, 15.482], [2.556, 2.872, 12.057], [6.604, 9.665, 10.1], [7.615, 5.301, 8.857], [2.109, 6.927, 8.595], [10.08, 1.79, 8.451], [6.537, 7.008, 10.57], [6.416, 6.373, 9.065], [4.412, 10.348, 8.414], [3.906, 3.559, 7.934], [4.159, 0.345, 6.877], [2.087, 0.096, 17.304], [4.487, 0.457, 10.839], [9.396, 4.462, 7.175], [5.182, 2.641, 12.499], [7.108, 8.632, 12.521], [6.806, 7.455, 6.568], [1.114, 6.364, 7.463], [6.284, 1.548, 8.948], [2.072, 2.208, 9.051], [2.573, 7.153, 5.433], [4.028, 4.717, 9.055], [5.128, 5.672, 8.402], [0.177, 3.738, 10.132], [10.043, 7.722, 9.615], [6.64, 1.864, 7.382], [7.368, 5.939, 6.313], [4.112, 4.975, 12.883], [1.522, 1.609, 12.34], [1.361, 5.592, 11.72], [10.256, 7.971, 14.949], [9.496, 8.738, 6.64], [3.752, 9.564, 5.985], [1.523, 3.654, 6.941], [3.912, 10.241, 12.208], [0.569, 2.253, 9.665], [4.412, 4.045, 10.464], [0.493, 5.216, 5.245], [9.333, 5.01, 12.047], [6.892, 3.44, 7.105], [6.414, 8.034, 15.062], [9.544, 8.254, 8.202], [1.056, 6.641, 5.871], [9.98, 6.145, 9.829], [8.938, 8.379, 10.645], [0.616, 1.344, 10.991], [3.296, 7.754, 7.85], [2.926, 1.389, 6.724], [8.011, 1.134, 6.985], [10.38, 6.881, 13.703], [3.985, 3.601, 11.981], [10.473, 7.84, 5.688], [5.292, 7.533, 5.953], [9.605, 1.288, 6.957], [10.063, 10.273, 6.575], [5.478, 0.246, 9.589], [0.107, 3.94, 6.237], [7.954, 8.522, 6.098], [10.096, 2.412, 5.849], [7.312, 8.453, 10.918], [2.652, 3.543, 17.736], [1.324, 9.174, 20.015], [2.082, 3.905, 21.799], [8.802, 0.404, 23.181], [1.616, 0.544, 19.126], [4.8, 7.41, 21.606], [3.555, 0.406, 23.191], [6.216, 2.156, 22.08], [4.848, 0.748, 17.292], [2.496, 8.836, 16.564], [10.632, 2.963, 15.214], [10.053, 3.908, 21.595], [10.591, 5.221, 17.439], [10.052, 0.407, 21.599], [4.851, 2.159, 23.557], [3.366, 8.403, 18.488], [4.801, 0.41, 21.603], [0.969, 5.656, 22.081], [7.412, 3.651, 17.415], [9.57, 4.491, 14.599], [6.537, 6.06, 19.903], [10.05, 7.407, 21.596], [2.081, 7.408, 21.801], [10.223, 2.65, 17.16], [10.099, 2.159, 23.555], [7.659, 9.157, 23.605], [7.658, 5.652, 23.61], [8.299, 1.953, 17.296], [6.216, 9.156, 22.083], [1.534, 7.162, 17.267], [3.493, 6.032, 19.554], [2.408, 2.156, 23.616], [5.014, 7.378, 19.183], [8.706, 0.383, 19.819], [7.3, 0.529, 18.358], [2.41, 9.157, 23.615], [10.151, 0.359, 18.598], [3.554, 7.406, 23.193], [7.331, 0.406, 21.789], [4.801, 3.914, 21.605], [2.081, 0.406, 21.803], [6.26, 2.128, 20.06], [0.968, 2.156, 22.084], [1.038, 2.393, 19.918], [8.708, 7.098, 19.915], [8.269, 8.989, 19.985], [10.1, 9.152, 23.555], [8.805, 7.402, 23.182], [7.041, 3.978, 19.295], [7.658, 2.154, 23.604], [3.413, 3.812, 19.532], [5.267, 0.588, 19.228], [0.967, 9.155, 22.084], [1.803, 7.261, 19.283], [7.331, 3.906, 21.79], [9.808, 7.178, 16.265], [5.634, 9.189, 19.912], [6.433, 1.692, 15.86], [7.328, 7.404, 21.797], [3.554, 3.906, 23.192], [10.1, 5.653, 23.552], [8.804, 3.903, 23.18], [8.79, 5.112, 19.501], [1.059, 5.417, 19.994], [4.851, 5.657, 23.567], [5.104, 4.043, 18.782], [2.408, 5.657, 23.612], [10.378, 3.944, 18.955], [4.22, 8.427, 15.728], [5.767, 7.503, 17.317], [4.853, 9.159, 23.561], [6.214, 5.654, 22.088], [8.728, 2.544, 19.347], [5.456, 8.0, 16.091], [6.97, 1.607, 13.528], [7.354, 1.698, 14.812], [8.908, 8.805, 14.468], [1.111, 8.799, 15.074], [2.519, 7.205, 12.04], [5.657, 1.526, 13.111], [10.183, 7.3, 18.653], [2.97, 3.19, 16.45], [5.973, 5.556, 13.257], [4.962, 0.372, 13.309], [8.654, 1.801, 15.222], [10.584, 6.611, 17.322], [7.834, 6.4, 13.697], [5.101, 1.723, 16.408], [3.932, 8.632, 12.18], [3.491, 1.587, 19.535], [0.574, 1.894, 13.58]]}, "run_times": ["melt and quench of 2 cells with the learned potential PET-MAD, 64 runs (163 atoms): 2,008 to 6,392 s each on 4 vCPUs (AMD EPYC, Intel Xeon).", "r²SCAN relaxation, 120 runs (163 atoms): 135 to 1,587 s each on 16 vCPUs (AMD EPYC, Intel Xeon).", "HSE06 single point, 3 runs (163 atoms): 745 to 1,022 s each on 16 vCPUs (Intel Xeon)."]}